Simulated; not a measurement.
{"formula": "In2O3", "crystal": "In2O3", "space_group": "Ia-3", "property": "how much a point defect lowers the lattice thermal conductivity", "of": {"defect": "Co on In's site", "site": "8a (0, 0, 0)", "charge": 0, "unpaired_electrons": 0, "guest's_distance_from_that_site_in_r²SCAN_Å": 0.0, "masses_amu": {"Co": 58.9, "In": 114.8}, "1e20_per_cm3_as_percent_of_the_atoms": 0.13}, "series": ["Defects on In's site in In2O3, at a charge of 0, as scatterers of heat", "Co on In's site in In2O3, at each charge, as a scatterer of heat", "Co on In's site in different crystals, at a charge of 0, as a scatterer of heat"], "method": {"programs": "VASP 6.6.1 for the forces, phono3py 4.13 for three-phonon scattering and the Boltzmann equation, FourPhonon 1.3 for four-phonon scattering, and our own scripts for the sum over the three lowest branches, isotope scattering (by Tamura's formula), relaxations, force constants and T-matrix", "steps": ["The defect's spin and starting structure were taken from a separate search of ours in VASP, among several structures.", "It was relaxed in r²SCAN in supercells of 80 and 160 sites, and from r²SCAN's structure in HSE06 and in PBEsol in 80, each at that method's own lattice constants. Its distances and stretching constants are given for the large supercell in r²SCAN, and for the small one in the other two.", "In each of those, force constants were calculated for the guest and its first neighbours, and for any far-moved or spin-bearing atoms and their neighbours, by moves of ±0.02 Å, with symmetry used for equivalent atoms. In r²SCAN's small supercell that was done for the nearest 13 atoms, out to about the second neighbours, and every method takes the outer ones' part from there. HSE06 and PBEsol take the change from the small supercell to the large one from r²SCAN. Further out, to about 9 Å, the change in the force constants comes from the defect's strain and the pure crystal's third-order constants.", "Each phonon's rate of scattering is the T-matrix's, which holds to all orders for one defect in an endless crystal (after Mingo and others, 2010). It's averaged over the defect's orientations, multiplied by the concentration, and added to the phonon's other rates. A rate that is given for a frequency is a weighted mean over the phonons within about 12% of it, each scaled to it as the fourth power (or within about 20% and as the square, for the pure crystal's). So near a sharp resonance it can be far from the rate at that very frequency. Mass and bonds interfere, so their separate parts don't add up to the whole. A resonance here is a frequency at which one scattering channel's phase shift rises through an odd multiple of π/2, where that channel scatters as strongly as it can. It may be sharp or very broad, and is counted only if the shift goes on by at least 0.1π before it falls back. The shifts are found with the crystal's spectrum smoothed over about 0.2% of its highest frequency, so a resonance that needs a sharper feature of that spectrum, such as a flat band's edge, isn't counted. In 200 tests on coarser grids of frequencies and wavevectors, 96% gave the same result within 3%. In the others the lowest resonance moved by up to 60%, or was found on only one grid.", "The pure crystal was relaxed in each method, at 0 K and with no thermal expansion. HSE06's was relaxed in r²SCAN with the hybrid's change in the forces and stress added, as found in a supercell of 80 atoms.", "Its harmonic force constants come from moving each atom by ±0.02 Å, in r²SCAN in a supercell of 160 atoms. HSE06's and PBEsol's are those, plus the method's own difference from r²SCAN in 80 atoms. Each supercell has one k-point, away from Γ, and a cutoff of 420 eV. The dipoles' long-range part has VASP's Born charges in PBEsol, and the electronic permittivity in r²SCAN from our DFT code. It's multiplied by 1.06 in HSE06 and 0.88 in PBEsol, as fitted to their distant force constants.", "Its third- and fourth-order constants were fitted to the forces in small, randomly shaken supercells, in r²SCAN and in PBEsol. HSE06 has no fit of its own. It takes r²SCAN's, with the third order multiplied by 1.03, the ratio of the two methods' cubic forces in one shaken supercell.", "The conductivity is the lattice's alone, with three-phonon, four-phonon and natural isotope scattering, and is a mean over directions unless one is named. Relaxation times were summed over a mesh of 343 wavevectors, except in the three lowest branches, which our own script summed over 6,000 distinct ones that crowd towards Γ. There the three- and four-phonon rates are interpolated, with the three-phonon ones near Γ calculated on meshes two and four times as fine. For longer waves than were calculated, both are taken to fall as the square of the frequency. What the full solution of the Boltzmann equation adds to the relaxation times' result was taken from a mesh of 125 wavevectors, and the tunnelling between branches was added."], "known_error": "This method missed our pass mark against measurements at 300 K. For 11 impurities that give few free carriers, r²SCAN's added thermal resistivity is typically off by a factor of 1.6, either way, where the mark was 1.5. The worst three are off by 2.5 to 3, and the conductivity itself typically by 22%. Of 21 pairs of their samples that differ clearly, 15 are in the right order. A twelfth impurity gave no result. No oxide is in that check. The change in the force constants is cut off beyond the nearest atoms, in every method alike. Against r²SCAN's own forces for a frozen sound wave, on ten dopants, that put the bonds' part of the scattering off by about 10% in the middle of the acoustic band, and by a typical factor of 1.5 (2.7 at worst) at the lowest frequencies tested, either way. Against published calculations of 12 defects, r²SCAN's added resistivity is within 40% for nine. For three shallow dopants it's about two to four times smaller than theirs, which we haven't explained."}, "results": {"r²SCAN": {"mean_conductivity_at_300_K_W_per_m_K": {"pure": 12.9, "1e17 per cm³": 12.9, "1e18 per cm³": 12.9, "1e19 per cm³": 12.8, "1e20 per cm³": 12.2, "1e21 per cm³": 9.43}, "defects_per_cm3_that_lower_it_by": {"a tenth": 2.2e+20, "half": "over 1e21"}, "with_1e20_defects_per_cm3": {"fall_at_300_K_percent": 5.1, "added_thermal_resistivity_at_300_K_m_K_per_kW": 4.2, "conductivity_at_300_K_with_part_of_the_scattering_W_per_m_K": {"the change of mass alone": 12.6, "the change of the bonds alone": 12.4}, "other_conductivities_W_per_m_K": {"at 200 K": {"pure": 22.4, "with_defects": 20.4}, "at 400 K": {"pure": 9.29, "with_defects": 8.96}, "at 600 K": {"pure": 6.12, "with_defects": 5.99}, "with boundaries that limit free paths to 20 nm, at 300 K": {"pure": 3.85, "with_defects": 3.65}, "with boundaries that limit free paths to 100 nm, at 300 K": {"pure": 6.41, "with_defects": 6.02}, "with boundaries that limit free paths to 1000 nm, at 300 K": {"pure": 10.1, "with_defects": 9.56}}, "below_which_half_of_the_heat_is_carried_by_relaxation_times_at_300_K": {"frequency_THz": {"pure": 1.6}, "free_path_nm": {"pure": 140}}, "mean_scattering_rates_of_phonons_at_300_K_per_ns": {"0.5 THz": {"by_the_defects": 0.012, "by_their_mass_alone": 0.0037, "by_their_bonds_alone": 0.0086, "in_the_pure_crystal": 4.0}, "1 THz": {"by_the_defects": 0.17, "by_their_mass_alone": 0.056, "by_their_bonds_alone": 0.11, "in_the_pure_crystal": 14}, "1.5 THz": {"by_the_defects": 0.79, "by_their_mass_alone": 0.29, "by_their_bonds_alone": 0.52, "in_the_pure_crystal": 30}, "2 THz": {"by_the_defects": 2.6, "by_their_mass_alone": 0.97, "by_their_bonds_alone": 1.8, "in_the_pure_crystal": 52}, "3 THz": {"by_the_defects": 27, "by_their_mass_alone": 9.7, "by_their_bonds_alone": 21, "in_the_pure_crystal": 110}, "4 THz": {"by_the_defects": 35, "by_their_mass_alone": 22, "by_their_bonds_alone": 32, "in_the_pure_crystal": 190}}}, "lowest_resonance": {"frequency_THz": 4.8}, "the_guest's_neighbours": [{"to": "6 O", "distance_Å": 1.99, "stretching_constant_eV_per_Å2": 2.8}], "In's_neighbours_in_the_pure_crystal": [{"to": "6 O", "distance_Å": 2.19, "stretching_constant_eV_per_Å2": 4.3}], "principal_stiffnesses_against_moving_that_atom_alone_eV_per_Å2": {"Co": [20.1, 21.3, 21.3], "In in the pure crystal": [10.5, 19.1, 19.1]}}, "HSE06": {"mean_conductivity_at_300_K_W_per_m_K": {"pure": 12.3, "1e17 per cm³": 12.3, "1e18 per cm³": 12.3, "1e19 per cm³": 12.2, "1e20 per cm³": 11.7, "1e21 per cm³": 9.26}, "defects_per_cm3_that_lower_it_by": {"a tenth": 2.6e+20, "half": "over 1e21"}, "with_1e20_defects_per_cm3": {"fall_at_300_K_percent": 4.4, "added_thermal_resistivity_at_300_K_m_K_per_kW": 3.8, "conductivity_at_300_K_with_part_of_the_scattering_W_per_m_K": {"the change of mass alone": 12.0, "the change of the bonds alone": 11.9}, "other_conductivities_W_per_m_K": {"at 200 K": {"pure": 21.1, "with_defects": 19.5}, "at 400 K": {"pure": 8.93, "with_defects": 8.65}, "at 600 K": {"pure": 5.99, "with_defects": 5.88}, "with boundaries that limit free paths to 20 nm, at 300 K": {"pure": 3.85, "with_defects": 3.67}, "with boundaries that limit free paths to 100 nm, at 300 K": {"pure": 6.29, "with_defects": 5.96}, "with boundaries that limit free paths to 1000 nm, at 300 K": {"pure": 9.77, "with_defects": 9.28}}, "below_which_half_of_the_heat_is_carried_by_relaxation_times_at_300_K": {"frequency_THz": {"pure": 1.6}, "free_path_nm": {"pure": 130}}, "mean_scattering_rates_of_phonons_at_300_K_per_ns": {"0.5 THz": {"by_the_defects": 0.012, "by_their_mass_alone": 0.0034, "by_their_bonds_alone": 0.0081, "in_the_pure_crystal": 4.2}, "1 THz": {"by_the_defects": 0.16, "by_their_mass_alone": 0.053, "by_their_bonds_alone": 0.1, "in_the_pure_crystal": 14}, "1.5 THz": {"by_the_defects": 0.73, "by_their_mass_alone": 0.27, "by_their_bonds_alone": 0.47, "in_the_pure_crystal": 32}, "2 THz": {"by_the_defects": 2.4, "by_their_mass_alone": 0.9, "by_their_bonds_alone": 1.6, "in_the_pure_crystal": 55}, "3 THz": {"by_the_defects": 24, "by_their_mass_alone": 9.0, "by_their_bonds_alone": 19, "in_the_pure_crystal": 120}, "4 THz": {"by_the_defects": 33, "by_their_mass_alone": 22, "by_their_bonds_alone": 31, "in_the_pure_crystal": 210}}}, "lowest_resonance": {"frequency_THz": 4.8}, "the_guest's_neighbours": [{"to": "6 O", "distance_Å": 1.99, "stretching_constant_eV_per_Å2": 2.6}], "In's_neighbours_in_the_pure_crystal": [{"to": "6 O", "distance_Å": 2.18, "stretching_constant_eV_per_Å2": 4.2}], "principal_stiffnesses_against_moving_that_atom_alone_eV_per_Å2": {"Co": [21.0, 21.7, 21.7], "In in the pure crystal": [10.6, 19.2, 19.2]}}, "PBEsol": {"mean_conductivity_at_300_K_W_per_m_K": {"pure": 12.2, "1e17 per cm³": 12.2, "1e18 per cm³": 12.2, "1e19 per cm³": 12.1, "1e20 per cm³": 11.5, "1e21 per cm³": 8.73}, "defects_per_cm3_that_lower_it_by": {"a tenth": 2e+20, "half": "over 1e21"}, "with_1e20_defects_per_cm3": {"fall_at_300_K_percent": 5.6, "added_thermal_resistivity_at_300_K_m_K_per_kW": 4.9, "conductivity_at_300_K_with_part_of_the_scattering_W_per_m_K": {"the change of mass alone": 11.9, "the change of the bonds alone": 11.7}, "other_conductivities_W_per_m_K": {"at 200 K": {"pure": 21.1, "with_defects": 19.1}, "at 400 K": {"pure": 8.81, "with_defects": 8.46}, "at 600 K": {"pure": 5.85, "with_defects": 5.71}, "with boundaries that limit free paths to 20 nm, at 300 K": {"pure": 3.67, "with_defects": 3.46}, "with boundaries that limit free paths to 100 nm, at 300 K": {"pure": 6.1, "with_defects": 5.7}, "with boundaries that limit free paths to 1000 nm, at 300 K": {"pure": 9.62, "with_defects": 9.01}}, "below_which_half_of_the_heat_is_carried_by_relaxation_times_at_300_K": {"frequency_THz": {"pure": 1.5}, "free_path_nm": {"pure": 130}}, "mean_scattering_rates_of_phonons_at_300_K_per_ns": {"0.5 THz": {"by_the_defects": 0.016, "by_their_mass_alone": 0.004, "by_their_bonds_alone": 0.012, "in_the_pure_crystal": 4.2}, "1 THz": {"by_the_defects": 0.22, "by_their_mass_alone": 0.062, "by_their_bonds_alone": 0.15, "in_the_pure_crystal": 14}, "1.5 THz": {"by_the_defects": 1.0, "by_their_mass_alone": 0.31, "by_their_bonds_alone": 0.71, "in_the_pure_crystal": 31}, "2 THz": {"by_the_defects": 3.4, "by_their_mass_alone": 1.1, "by_their_bonds_alone": 2.5, "in_the_pure_crystal": 56}, "3 THz": {"by_the_defects": 30, "by_their_mass_alone": 10, "by_their_bonds_alone": 26, "in_the_pure_crystal": 120}, "4 THz": {"by_the_defects": 41, "by_their_mass_alone": 23, "by_their_bonds_alone": 38, "in_the_pure_crystal": 190}}}, "lowest_resonance": {"frequency_THz": 4.6}, "the_guest's_neighbours": [{"to": "6 O", "distance_Å": 1.97, "stretching_constant_eV_per_Å2": 3.0}], "In's_neighbours_in_the_pure_crystal": [{"to": "6 O", "distance_Å": 2.19, "stretching_constant_eV_per_Å2": 4.2}], "principal_stiffnesses_against_moving_that_atom_alone_eV_per_Å2": {"Co": [20.2, 22.0, 22.0], "In in the pure crystal": [9.8, 18.2, 18.2]}}}, "agreement": "At 300 K, 1e20 of these defects per cm³ lower the mean conductivity by 5.1% in r²SCAN, 4.4% in HSE06 and 5.6% in PBEsol. So the methods roughly agree on the added resistivity, whose largest value is 1.28 times the smallest. Beside that of the In that it replaces, the guest's mean stiffness is 29% higher in r²SCAN, 32% higher in HSE06 and 39% higher in PBEsol. In every method the change of the bonds alone scatters more than that of mass. The lowest resonance is at 4.8 THz in r²SCAN, 4.8 THz in HSE06 and 4.6 THz in PBEsol.", "structure": {"host": {"cell_in_Å": {"r²SCAN": {"a": 10.176}, "HSE06": {"a": 10.151}, "PBEsol": {"a": 10.17}}, "sites_in_r²SCAN": [["In", "8a", 0.0, 0.0, 0.0], ["In", "24d", 0.2838, 0.0, 0.25], ["O", "48e", 0.0954, 0.1402, 0.6321]], "starting_structure": "a measured one from the Crystallography Open Database"}, "the_guest's_place_in_r²SCAN_as_fractions_of_the_cell": [0.0, 0.0, 0.0], "nearby_atoms_in_r²SCAN_in_Å_from_the_guest_with_x_along_a_and_y_in_the_plane_of_a_and_b": [["Co", 0.0, 0.0, 0.0], ["O", 0.83, -1.29, -1.27], ["O", -1.27, 0.83, -1.29], ["O", -1.29, -1.27, 0.83], ["O", -0.83, 1.29, 1.27], ["O", 1.27, -0.83, 1.29], ["O", 1.29, 1.27, -0.83], ["In", 2.15, 0.04, -2.49], ["In", -2.15, -0.04, 2.49], ["In", -2.49, 2.15, 0.04], ["In", 2.49, -2.15, -0.04], ["In", 0.04, -2.49, 2.15], ["In", -0.04, 2.49, -2.15]]}, "notes": {"on all the methods": ["These values are for this defect alone, spread at random, with no clusters or precipitates. The higher concentrations may be far more than the crystal can dissolve.", "Spin–orbit coupling is left out.", "In r²SCAN, the added resistivity at 1e20 per cm³ changes by 2.9% without the finest mesh of wavevectors, by relaxation times, and by 6.4% if the second neighbours' own force constants come from the strain alone.", "The pure crystal's own force constants and scattering rates were calculated once beforehand, in 3,267 core-hours, which the runs below leave out."]}, "run_times": ["r²SCAN relaxation in VASP (80 atoms): 724 s on 16 vCPUs (AMD EPYC).", "r²SCAN force constants in VASP (80 atoms): 2,302 s on 16 vCPUs (AMD EPYC).", "the change in the force constants, and the supercell's stability, 4 runs: 2 s each on 4 vCPUs (AMD EPYC, Intel Xeon).", "r²SCAN relaxation in VASP (160 atoms): 3,377 s on 32 vCPUs (AMD EPYC).", "r²SCAN force constants in VASP, 2 runs (160 atoms): 3,266 to 4,607 s each on 32 vCPUs (AMD EPYC, Intel Xeon).", "the T-matrix, and the Boltzmann equation in phono3py, 3 runs: 277 to 318 s each on 16 vCPUs (AMD EPYC, Intel Xeon).", "the scattering's phase shifts, for any resonances, 3 runs: 93 to 106 s each on 16 vCPUs (AMD EPYC).", "HSE06 relaxation in VASP (80 atoms): 589 s on 32 vCPUs (AMD EPYC).", "HSE06 force constants in VASP, 2 runs (80 atoms): 1,966 to 2,460 s each on 32 vCPUs (AMD EPYC).", "PBEsol relaxation in VASP (80 atoms): 397 s on 16 vCPUs (AMD EPYC).", "PBEsol force constants in VASP (80 atoms): 684 s on 16 vCPUs (Intel Xeon)."]}